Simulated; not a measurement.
{"formula": "WO(P2O7)", "space_group": "C2/m", "property": "surface energy and band edges", "of": {"face": "(3 1 0)", "termination": "O (out of O2P4), with W (out of WO2) at 1.21 Å, 2 O at 2.30 Å, 2 O (out of WO2) at 2.73 Å, O at 3.30 Å, 2 O at 3.45 Å, OP4 (out of O2P4) at 3.70 Å and 2 O at 4.00 Å beneath it as cut"}, "method": {"name": "r²SCAN+rVV10 on a slab", "program": "dft"}, "notes": ["The cut isn't flat, but goes round some atoms.", "The cut breaks 5.4 W–O (1.91 to 1.94 Å) bonds per nm², for the two new faces together.", "The slab is bare and stoichiometric. A learned potential (PET-OMat) chose its cut and starting positions, from which r²SCAN+rVV10 relaxed it, with its middle held.", "The values leave out spin–orbit coupling.", "The remaining notes are on the crystal's structure and ground state.", "The gap in r²SCAN+rVV10 is typically 20 to 30% too narrow, by our tests."], "caution": "Some of these results are doubtful; see the notes after them.", "structure": {"cell": {"a": 15.392, "b": 5.148, "c": 6.901, "beta": 102.55}, "sites": [["W", "4i", 0.0996, 0, 0.2943], ["P", "4i", 0.3365, 0, 0.9531], ["P", "4i", 0.3406, 0, 0.3866], ["O", "4i", 0.0126, 0, 0.7554], ["O", "4i", 0.2424, 0, 0.3611], ["O", "4i", 0.24, 0, 0.8814], ["O", "4i", 0.3733, 0, 0.1872], ["O", "8j", 0.112, 0.2648, 0.1089], ["O", "8j", 0.1142, 0.2621, 0.5012]], "relaxed_in": "r²SCAN+rVV10", "starting_structure": "a calculated one from the Materials Project", "slab": {"atoms": 66, "thickness_A": 10.8, "surface_cell": {"a": 6.9, "b": 10.9, "gamma": 98.8}}}, "values": {"surface_energy_J_per_m2": null, "ionisation_energy_eV": null, "electron_affinity_eV": null}, "ground_state": {"method": "r²SCAN+rVV10", "program": "dft", "energy_above_hull_meV_per_atom": 0, "magnetic_order": "none"}, "notes_on_the_results": {"notes": ["More than 3.5 Å below the face, neighbouring atoms move 0.8 Å against each other as the slab relaxes, so it may no longer be a piece of this crystal. So its figures are unreliable, and none is given as a value."], "on_the_method": {"known_error": "None applies, since it gives no value."}}, "run_times": {"this_property": ["The learned potential PET-OMat, first guess at the structure, which DFT may not use (22 atoms): 11 s on 4 vCPUs (Intel Xeon).", "The learned potential PET-OMat, screening and relaxations of candidate slabs, 5 runs: from 2.6 min (at most 128 atoms, 1 face) to 17 min (at most 128 atoms, 14 faces) on 16 vCPUs, summing to 34 min.", "r²SCAN+rVV10 relaxation in a fixed cell, 6 runs (cell with vacuum): from 46 s (66 atoms, 6 k-points, 9 steps) to 8.2 min (132 atoms, 21 k-points, 15 steps) on 16 vCPUs (AMD EPYC), summing to 16 min.", "r²SCAN+rVV10 single point, 7 runs: from 19 s (66 atoms, 9 k-points, cell with vacuum) to 4.6 min (132 atoms, 44 k-points, cell with vacuum) on 16 vCPUs (AMD EPYC), summing to 11 min.", "r²SCAN+rVV10 single point, 2 runs (22 atoms): 14 s (42 k-points) and 16 s (48 k-points) on 4 vCPUs (AMD EPYC).", "r²SCAN+rVV10 single point with band energies, 2 runs (bands at 18 k-points, cell with vacuum): 1.8 min (110 atoms, 8 k-points) and 6.2 min (132 atoms, 44 k-points) on 16 vCPUs (AMD EPYC).", "r²SCAN+rVV10 single point with band energies, 2 runs (22 atoms, bands at 1 k-point): 10 s (36 k-points) and 11 s (48 k-points) on 4 vCPUs (AMD EPYC).", "HSE06 single point with band energies (22 atoms, 48 k-points, bands at 2 k-points): 21 s on 16 vCPUs (AMD EPYC).", "HSE06 single point (66 atoms, 9 k-points, cell with vacuum): 2.1 min on 16 vCPUs (AMD EPYC).", "Together these used 19 vCPU-hours.", "These runs were for 3 cuts of its faces together."]}}